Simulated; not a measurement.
{"material": "amorphous Sb₂₅As₁₂Se₅₁S₁₂", "family": "selector and phase-change alloys", "design": {"base": "Se", "second": "Sb", "second_percent": 25, "third": "As", "third_percent": 12, "fourth": "S", "fourth_percent": 12}, "nominal_atomic_percent": {"As": 12.0, "S": 12.0, "Sb": 25.0, "Se": 51.0}, "method": "One cell of this glass. A learned potential (a NEP) made a melt of about 100 atoms at 1400 K. The DFT code then cooled it on r²SCAN+rVV10's own forces, from 1200 to 300 K at 14 K/ps under 0.3 GPa, at Γ, with large-core PAW datasets, a cutoff of 300 eV, a smearing of 0.15 eV, steps of 7 fs and a loose convergence of the electrons. It then relaxed the atoms and the volume at 0 K, with its usual datasets. One cell's values scatter about the glass's. The load was chosen to bring six trial glasses near their measured densities when a learned potential cooled them. So fast a quench leaves more disorder than a real glass has, and the composition may really crystallise or unmix. The DFT code calculated the cells in r²SCAN+rVV10 at Γ, without spin. A cell counts as relaxed if no force is over 0.15 eV/Å. A learned potential proposes how the ions follow a strain or a field, and directions in which it slides are pinned. That can leave one cell's modulus a fifth too high. The moduli are Voigt's averages, an upper bound. Neighbours are counted within 0.4 Å of the sum of their covalent radii but not across four-membered rings, and their means are over the atoms. The mean bond length averages each kind of bond's median. The formation energy is from the elements' crystals, in the same build and at the same cutoff but on their own k-meshes, with no correction. The electrons' responses are plain r²SCAN's. ε∞ and the Born charges are by perturbation theory, on a shifted 2×2×2 mesh. The spectrum is the DFT code's, of independent electrons on a 2×2×2 mesh, with the empty bands raised by HSE06's shift. Tauc's line is fitted where α is 100,000 to 400,000 per cm. The index is at 1550 nm, from that spectrum alone. The index leaves out the defects' absorption, below the Tauc gap or under 0.25 eV in r²SCAN. From that cut up to the foot of the range of Tauc's fit, or to 0.2 eV above the cut if that is higher, ε₂ is capped by a curve of Tauc's form, (1 − cut/E)², which is scaled to meet the spectrum there, so that ε₂ falls to zero with no step. That shape is a choice. The cut, and the share of ε₂ that the cap keeps, are the whole glass's. A nearly gapless cell's index can be a fifth from the others'. In plain r²SCAN this cell's gap is 1.37 eV at Γ, but 1.29 eV on the spectrum's mesh, so a gap at Γ overstates its band gap.", "check_against_measurements": "None of these values has been checked against measurements.", "atoms_in_the_cell": {"As": 12, "S": 12, "Sb": 26, "Se": 52}, "density_g_per_cm3": 4.538, "youngs_modulus_gpa": null, "mean_coordination": 2.451, "mean_bond_length_angstrom": 2.519, "formation_energy_ev_per_atom": -0.12, "static_dielectric_constant": 15.534, "refractive_index": 2.823, "tauc_gap_ev": 1.743, "bulk_modulus_gpa": null, "shear_modulus_gpa": null, "electronic_dielectric_constant": 8.028, "hse06_gap_between_levels_at_gamma_ev": 1.805, "failures": [], "structure_relaxed_by_dft": {"cubic_cell_side_angstrom": 14.629, "positions_angstrom": {"As": [[13.658, 6.766, 1.07], [6.855, 14.122, 3.994], [0.088, 6.878, 10.345], [2.515, 0.102, 7.39], [2.011, 8.62, 13.546], [2.289, 8.109, 7.569], [5.629, 12.759, 14.15], [12.69, 4.204, 4.449], [0.197, 6.727, 7.84], [7.973, 12.812, 2.209], [9.192, 7.099, 13.083], [4.513, 12.601, 9.527]], "S": [[2.281, 1.448, 2.451], [9.04, 14.391, 3.402], [3.401, 6.089, 7.235], [0.622, 9.82, 0.19], [6.912, 11.197, 11.32], [6.062, 9.121, 6.091], [14.248, 11.66, 7.921], [12.789, 4.738, 1.543], [10.61, 5.619, 14.028], [9.699, 6.809, 7.698], [7.314, 14.099, 0.456], [10.529, 0.443, 10.391]], "Sb": [[6.788, 8.129, 3.96], [3.473, 0.818, 0.085], [0.138, 2.987, 1.8], [10.39, 12.017, 5.418], [0.087, 11.909, 5.562], [3.039, 4.613, 11.512], [11.162, 2.534, 14.308], [9.435, 10.645, 13.628], [7.595, 1.006, 7.796], [0.873, 6.524, 4.64], [9.851, 2.937, 10.502], [9.097, 14.369, 12.407], [0.625, 2.854, 9.371], [7.653, 2.849, 4.166], [4.916, 11.203, 5.404], [6.166, 4.0, 0.645], [10.417, 8.758, 1.908], [1.991, 9.907, 11.119], [1.946, 14.006, 3.681], [10.908, 7.745, 9.675], [11.997, 12.399, 8.606], [14.172, 11.614, 13.501], [11.475, 6.668, 6.021], [7.848, 4.504, 7.409], [12.844, 0.335, 11.528], [9.64, 5.485, 1.711]], "Se": [[9.29, 9.062, 4.24], [7.249, 6.343, 1.059], [3.834, 14.626, 5.391], [12.783, 8.232, 2.81], [0.345, 3.456, 4.351], [4.189, 9.582, 14.025], [5.403, 3.322, 3.042], [2.514, 4.221, 14.052], [12.792, 2.82, 12.133], [5.611, 4.673, 11.685], [12.588, 11.267, 4.267], [8.881, 2.653, 12.913], [4.966, 14.335, 12.546], [7.356, 2.17, 10.103], [12.494, 4.42, 6.86], [11.665, 2.038, 4.162], [1.241, 6.71, 2.071], [1.947, 8.885, 5.378], [10.38, 10.613, 7.644], [4.53, 0.261, 8.804], [10.921, 11.194, 1.11], [10.991, 14.57, 14.157], [5.45, 8.106, 10.351], [0.974, 0.555, 13.744], [9.064, 6.207, 10.832], [6.144, 10.131, 2.338], [4.032, 5.604, 0.543], [5.142, 6.922, 12.401], [3.83, 13.12, 1.128], [6.905, 12.384, 9.462], [1.529, 12.26, 11.977], [14.615, 13.603, 0.567], [11.319, 14.071, 6.768], [8.29, 5.297, 4.955], [7.515, 9.16, 10.71], [2.351, 2.139, 11.214], [13.084, 8.301, 7.357], [3.29, 5.58, 5.091], [9.646, 2.604, 7.251], [14.075, 0.58, 9.21], [10.983, 8.71, 12.854], [7.066, 12.609, 5.878], [12.814, 1.229, 2.235], [2.171, 2.495, 7.332], [4.04, 9.243, 1.759], [10.519, 12.078, 11.853], [12.552, 5.905, 10.513], [6.006, 2.703, 6.565], [14.607, 14.511, 5.321], [14.138, 9.162, 10.831], [8.915, 3.021, 1.68], [3.634, 11.305, 7.694]]}}, "notes_on_the_results": {"why_null": "Values of youngs_modulus_gpa, bulk_modulus_gpa and shear_modulus_gpa that aren't known to be sound are left out."}, "run_times": ["melt and quench on a learned NEP in LAMMPS, and an anneal on PET-MAD-S 1.6, of which only 4 hot melts are used here, 6 runs (98 to 102 atoms): 731 to 1,021 s each on 4 vCPUs (AMD EPYC, Intel Xeon).", "r²SCAN+rVV10 dynamics in the DFT code, for one of a quench's four stages, 16 runs (98 to 102 atoms): 275 to 356 s each on one H100.", "r²SCAN+rVV10 relaxation, 4 runs (98 to 102 atoms): 417 to 554 s each on 8 vCPUs (Intel Xeon).", "r²SCAN optical spectrum and HSE06 levels in the DFT code, 4 runs (98 to 102 atoms): 288 to 374 s each on 16 vCPUs (Intel Xeon).", "r²SCAN+rVV10 elastic constants in the DFT code, with the ions' moves proposed by the learned potential PET-MAD-S 1.6, 4 runs (98 to 102 atoms): 147 to 533 s each on 16 vCPUs (AMD EPYC, Intel Xeon).", "r²SCAN response to a field in the DFT code, 4 runs (98 to 102 atoms): 23 to 36 s each on one H100.", "r²SCAN+rVV10 force constants in the DFT code, along moves proposed by the learned potential PET-MAD-S 1.6, 4 runs (98 to 102 atoms): 121 to 262 s each on 16 vCPUs (AMD EPYC, Intel Xeon)."]}